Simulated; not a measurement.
{"formula": "C8H16HgMnN12S8", "space_group": "I-4", "property": "Bader charges", "method": {"name": "r²SCAN+rVV10, with Bader's analysis of the density", "program": "our DFT code", "known_error": "In our tests on over 100 crystals, our DFT code's and VASP's mean charges of an element differed by 0.01 e in the median, and by about 0.3 e at most, in perchlorates, where our DFT code's match a calculation with all the electrons."}, "notes": ["Sites are numbered by element in the order of the structure's list, and are given only where an element's atoms differ by 0.05 e or more.", "A Bader charge is not an oxidation state: in a salt it's usually smaller, and in an alloy it also counts how the atoms share the space.", "Our own script averages the atoms' charges, and gives any maximum of the density on a bond between two like atoms of a non-metal or metalloid to those atoms.", "The values leave out spin–orbit coupling.", "The remaining notes are on the crystal's structure and ground state.", "Without a U, the gap in r²SCAN+rVV10 of a compound with moments on an open d shell can be several times too narrow.", "r²SCAN+rVV10 can choose the wrong magnetic order, or give one to a crystal that really has none."], "caution": "The crystal's structure or ground state is in some doubt; see the notes after the results.", "values": {"mean_charges_e": {"Hg": 0.62, "Mn": 1.55, "C": 0.79, "N": -1.37, "H": 0.47, "S": 0.04}, "charges_of_unlike_sites_e": {"C1": 1.08, "C2": 0.51, "N1": -1.29, "N2": -1.5, "N3": -1.31, "S1": -0.12, "S2": 0.2}, "mean_basin_volumes_Å3": {"Hg": 21.4, "Mn": 12.0, "C": 8.7, "N": 17.3, "H": 3.2, "S": 29.5}}, "structure": {"cell": {"a": 17.358, "c": 3.995}, "sites": [["Hg", "2a", 0, 0, 0], ["Mn", "2c", 0, 0.5, 0.25], ["C", "8g", 0.0468, 0.1974, 0.1947], ["C", "8g", 0.0992, 0.6289, 0.8678], ["N", "8g", 0.0275, 0.27, 0.2544], ["N", "8g", 0.0647, 0.5791, 1.0011], ["N", "8g", 0.1125, 0.1822, 0.041], ["H", "8g", 0.0237, 0.7179, 0.3643], ["H", "8g", 0.0626, 0.3142, 0.1908], ["H", "8g", 0.1279, 0.1272, -0.0133], ["H", "8g", 0.1456, 0.2261, -0.0472], ["S", "8g", 0.0148, 0.8732, 0.3417], ["S", "8g", 0.1458, 0.6983, 0.6894]], "relaxed_in": "r²SCAN+rVV10", "starting_structure": "a measured one from the Crystallography Open Database"}, "ground_state": {"method": "r²SCAN+rVV10", "program": "our DFT code", "energy_above_hull_meV_per_atom": 87, "magnetic_order": "ferromagnetic", "kind_of_order_is_decided_in_this_method": false}, "notes_on_the_results": {"notes": ["The remaining notes are on the crystal's structure and ground state.", "Its volume ends 5% smaller than in the measured structure from which it began. The calculation leaves out thermal and zero-point expansion.", "The magnetic order is undecided, since the lowest states are too close to rank with confidence."]}, "run_times": {"this_property": ["Our DFT code, r²SCAN+rVV10 single point with Bader charges (46 atoms, 96 k-points, spin-polarised): 64 s on 16 vCPUs (AMD EPYC)."]}}